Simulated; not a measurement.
{"formula": "La2HfO5", "space_group": "Pnma", "property": "band gap", "method": {"name": "HSE06, without phonons or spin–orbit coupling, but for the values that name the coupling", "program": "dft"}, "notes": ["The change that spin–orbit coupling makes to the gap is from HSE06 made self-consistent with it."], "caution": "The crystal's structure or ground state is in some doubt; see the notes after the results.", "structure": {"cell": {"a": 7.744, "b": 3.899, "c": 16.476}, "sites": [["La", "4c", 0.1156, 0.25, 0.083], ["La", "4c", 0.1339, 0.25, 0.7433], ["Hf", "4c", 0.1211, 0.25, 0.4291], ["O", "4c", 0.2834, 0.25, 0.3322], ["O", "4c", 0.3486, 0.25, 0.498], ["O", "4c", 0.3942, 0.25, 0.6733], ["O", "4c", 0.4097, 0.25, 0.9657], ["O", "4c", 0.4112, 0.25, 0.151]], "relaxed_in": "r²SCAN", "starting_structure": "a calculated one from the Alexandria database"}, "values": {"band_gap_eV": 5.29, "gap_type": "direct", "valence_top_at": "Γ", "conduction_bottom_at": "Γ", "least_direct_gap_eV": 5.29, "band_gap_with_spin_orbit_eV": 5.28, "least_direct_gap_with_spin_orbit_eV": 5.28}, "ground_state": {"method": "r²SCAN", "program": "dft", "energy_above_hull_meV_per_atom": 27, "band_gap_eV": 4.37, "band_gap_with_spin_orbit_eV": 4.36, "magnetic_order": "none"}, "notes_on_the_results": {"notes": ["The remaining notes are on the crystal's structure and ground state.", "Learned potentials relaxed some other structures of this formula and put them higher, and DFT didn't calculate them, so one may still be lower."], "on_the_method": {"known_error": "In our tests on crystals other than halides to which it gave 4 to 6 eV, HSE06 missed 14 measured band gaps by 0.4 eV on average, nearly always too narrow, and 28 edges of absorption by as much, either way."}}, "run_times": {"this_property": ["HSE06 single point with band energies (32 atoms, 18 k-points, bands at 6 k-points): 60 s on 16 vCPUs (AMD EPYC).", "HSE06 single point (32 atoms, 15 k-points): 43 s on 16 vCPUs (AMD EPYC).", "HSE06+SOC single point (32 atoms, 15 k-points): 2.5 min on 32 vCPUs (AMD EPYC).", "Together these used 1.8 vCPU-hours."]}}